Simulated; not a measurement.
{"title": "First ligand exchange, on hydroxylated rutile SnO₂(110), with 4.7 terminal OH and 4.7 bridging OH per nm²: GaCl₃ monomer binds at O–H and loses Cl as HCl", "sort": "first ligand exchange", "process": "Steps of this sort occur in a precursor's half-cycle of atomic layer deposition. These molecules and this surface are one of many combinations that were calculated for comparison, and need not be a working process.", "equation": "O–H* + GaCl₃ → O–GaCl₂* + HCl", "notation": "A star marks what is bound to the surface. GaCl₃ arrives as a monomer. Such compounds can form dimers or chains, and the energies leave out what it takes to part those.", "surface": "hydroxylated rutile SnO₂(110), with 4.7 terminal OH and 4.7 bridging OH per nm²", "molecules": ["GaCl₃, gallium trichloride", "HCl, hydrogen chloride"], "series": [{"series": "on several surfaces: GaCl₃ monomer binds at X–H and loses Cl as HCl", "what_changes": "the surface", "here": "hydroxylated rutile SnO₂(110), with 4.7 terminal OH and 4.7 bridging OH per nm²"}, {"series": "on hydroxylated rutile SnO₂(110), with 4.7 terminal OH and 4.7 bridging OH per nm²: MCl₃ binds at O–H and loses Cl as HCl", "what_changes": "the central atom M", "here": "Ga (monomer)"}, {"series": "on hydroxylated rutile SnO₂(110), with 4.7 terminal OH and 4.7 bridging OH per nm²: GaL₃ binds at O–H and loses L as HL", "what_changes": "the ligand L", "here": "Cl (monomer)"}], "method": {"slab": "The slab was cut from the bulk crystal, with 4 trilayers, of which the lowest 2 are held. Water was split on it, at places that were sought with the learned potential PET-MAD and ranked in r²SCAN+rVV10. Its back has the same ending, which is held too. The cell has r²SCAN+rVV10's own lattice constants. Binding on this face changes with the number of layers. On the bare slab, split water is bound about 0.1 eV (6%) more weakly than with five or six. For this record DFT relaxed all but the 90 held atoms of the slab's 180 (Sn₄₈H₂₄O₁₀₈), in a periodic cell of 11.71 by 11.71 Å at 70° (1.29 nm²) that is 30 Å high.", "dft": "Plane-wave PAW DFT in our DFT code, with a cutoff of 540 eV (around which the plane waves fade out), the Γ point alone, Gaussian smearing of 0.01 eV and a dipole correction. Each gas is one molecule in a box, at the same cutoff. Structures were converged on r²SCAN+rVV10's own forces, to 0.03 eV/Å unless a doubt says otherwise, by our optimiser, in which a learned potential only chooses the next point. Each energy is then a single point with a search for lower electronic states, magnetic ones included. The values in HSE06-D3(BJ), rev-vdW-DF2 and RPBE are such single points on r²SCAN+rVV10's structures, and not those methods' own minima or saddles. RPBE has no dispersion term, so can put a state that dispersion binds, as it does a large adsorbed molecule, far too high.", "search": "Paths were searched with the potential PET-MAD (PET-MAD-S 1.6, learned from r²SCAN without spin), with D3(BJ) added. From 28 choices of reacting atoms it relaxed 224 poses with the bonds half made, tried to climb from 32 of them to saddles, and drove the bonds from 20 other starts, and found 24 paths, repeats included. The choices were of these sorts: at an OH bonded to one Sn, with that group's own hydrogen; at an OH bonded to two Sn, with that group's own hydrogen; at an OH bonded to two Sn, with the proton of a neighbour, an OH bonded to one Sn; at an OH bonded to one Sn, with the proton of a neighbour, an OH bonded to one Sn; at an OH bonded to one Sn, with the proton of a neighbour, an OH bonded to two Sn; at an OH bonded to two Sn, with the proton of a neighbour, an OH bonded to two Sn; at an OH bonded to two Sn, with that group's own hydrogen, from a start that also touches an OH bonded to one Sn; at an OH bonded to one Sn, with that group's own hydrogen, from a start that also touches an OH bonded to two Sn; and 3 more. A second learned potential made 179 further searches for saddles and relaxed 200 poses of the adsorbed gas. 9 of the lowest paths were then tried in DFT. The record gives one that runs downhill from the gas if there is one, and otherwise the lowest, preferring those without side reactions. Each saddle has a negative curvature in DFT, and was followed down on both sides. A lower path, or another reaction altogether, may exist. Any barrier between the gas and the path's start wasn't searched for in DFT.", "zero_point_terms": "They are harmonic, from the vibrations of 13 atoms at and around the reacting bonds, with all the others held. Each is for r²SCAN+rVV10's own states, and needn't suit a method whose value is between others.", "warnings": "The optimiser's points go through the program's interface for dynamics, which can warn of a trajectory's energy whenever the search jumps to an unrelated structure. A real change of electronic state at a given structure shows against its single point, and is then listed as a doubt."}, "known_errors": ["This sort of step missed our check against measurements. Against 4 measured apparent activation energies, of silanes with silica's OH and of water with Al–CH₃, with zero-point terms added, r²SCAN+rVV10 was off by 0.27 eV on average (31% of their mean size), and too low in 2. On the same structures the error was 0.26 eV (30%) in HSE06-D3(BJ), 0.28 eV (33%) in rev-vdW-DF2, 0.48 eV (56%) in RPBE. Of 5 differences over 0.3 eV between those cases, r²SCAN+rVV10 had the right sign in 3, and was off by 0.45 eV (55%) on average. One reference was measured in supercritical CO₂, and one is our slope through two measured rates. No barrier of a metal precursor, or on a nitride, was checked. As a rough test of energies, one molecule's ligand exchanges in r²SCAN+rVV10 released this share of a whole cycle's measured heat, which includes the film's condensation: 72% for Al₂O₃.", "In 97 random steps of this kind, searched with one potential, a second search with twice the tries found a path more than 0.1 eV lower, or one with no barrier, in 16, where barriers averaged 0.9 eV. Three slower ones hadn't ended, and neither search can find a mechanism that wasn't among its routes.", "On our structures, mostly of non-metals, VASP's single points repeated 133 of r²SCAN+rVV10's barriers to 0.008 eV on average (1% of their mean size), and 159 reaction energies to 0.012 eV (1%). A finer k-mesh moved such values by under 0.01 eV on average (under 1%), and by 0.17 eV at most.", "Energies are electronic ones, extrapolated to no smearing, with no zero-point, thermal or entropy terms and no spin–orbit coupling. They hold for this slab and coverage, and the slab's size wasn't varied for this case."], "reacting_bonds": {"site_and_mechanism": "at an OH bonded to one Sn, with that group's own hydrogen, from a start that also touches an OH bonded to one Sn", "bonds_to_form": ["H180–Cl183", "Ga181–O171"], "bonds_to_break": ["O171–H180"], "pairs_that_the_search_drew_together": ["Ga181–O169"], "bonds_free_to_break_or_stay": ["Ga181–Cl183"]}, "outcome": "One saddle was found on the path. The path's largest rise is from the adsorbed complex to the products apart.", "values": [{"quantity": "barrier"}, {"quantity": "saddle's energy from the gas"}, {"quantity": "reverse barrier"}, {"quantity": "largest rise", "definition": "Each method's own largest rise from one state to a later one, between the reactants and the products, among the states that it calculated. In r²SCAN+rVV10 it's from the adsorbed complex to the products apart.", "eV": {"r²SCAN+rVV10": 1.42, "HSE06-D3(BJ)": 1.46, "rev-vdW-DF2": 1.32, "RPBE": 1.04}, "agreement": "The slab's 3 methods with dispersion span 0.14 eV, or 10% of r²SCAN+rVV10's value.", "zero_point_term_to_add_eV": {"r²SCAN+rVV10": -0.15}}, {"quantity": "adsorption energy", "definition": "The energy of the adsorbed complex less that of the reactants apart. It's negative where the gas binds. The value includes a change of the surface's own, in which O161–H167 parted. Only places near the reacting sites were searched.", "eV": {"r²SCAN+rVV10": -1.86, "HSE06-D3(BJ)": -1.98, "rev-vdW-DF2": -1.52, "RPBE": -0.45}, "agreement": "The slab's 3 methods with dispersion agree on the sign, and span 0.46 eV, or 25% of r²SCAN+rVV10's value. RPBE, without dispersion, has the same sign as r²SCAN+rVV10.", "zero_point_term_to_add_eV": {"r²SCAN+rVV10": 0.04}}, {"quantity": "reaction energy", "definition": "The energy of the products apart less that of the reactants apart. It's negative where the step releases energy. The surface after was relaxed from this path's end, and may not be in its lowest form.", "eV": {"r²SCAN+rVV10": -0.44, "HSE06-D3(BJ)": -0.52, "rev-vdW-DF2": -0.2, "RPBE": 0.36}, "agreement": "The slab's 3 methods with dispersion agree on the sign, and span 0.32 eV, or 73% of r²SCAN+rVV10's value. RPBE, without dispersion, has the opposite sign to r²SCAN+rVV10.", "zero_point_term_to_add_eV": {"r²SCAN+rVV10": -0.11}}, {"quantity": "reaction energy to the lowest product found", "definition": "The same equation's energy, to the lowest product of a separate search over sites and conformers, which a learned potential proposed and DFT relaxed. No path to that product was calculated. This case's series take this value. Its route or site, before it relaxed: at an OH bonded to two Sn, with that group's own hydrogen. In it O161 is bonded to Ga181, Sn150 and Sn147; Ga181 is bonded to O161, O174, Cl183 and Cl184.", "eV": {"r²SCAN+rVV10": -0.85, "HSE06-D3(BJ)": -0.89, "rev-vdW-DF2": -0.55, "RPBE": 0.11}, "agreement": "The slab's 3 methods with dispersion agree on the sign, and span 0.34 eV, or 40% of r²SCAN+rVV10's value. RPBE, without dispersion, has the opposite sign to r²SCAN+rVV10."}, {"quantity": "reaction energy before anything leaves", "definition": "The energy of the path's end less that of the reactants apart.", "eV": {"r²SCAN+rVV10": -0.86, "HSE06-D3(BJ)": -0.95, "rev-vdW-DF2": -0.56, "RPBE": 0.32}, "agreement": "The slab's 3 methods with dispersion agree on the sign, and span 0.39 eV, or 45% of r²SCAN+rVV10's value. RPBE, without dispersion, has the opposite sign to r²SCAN+rVV10.", "zero_point_term_to_add_eV": {"r²SCAN+rVV10": -0.05}}, {"quantity": "desorption energy of what leaves", "definition": "The energy of the products apart less that of the path's end. It includes the surface's relaxation afterwards, and no barrier to it was searched for.", "eV": {"r²SCAN+rVV10": 0.42, "HSE06-D3(BJ)": 0.43, "rev-vdW-DF2": 0.36, "RPBE": 0.04}, "agreement": "The slab's 3 methods with dispersion agree on the sign, and span 0.07 eV, or 17% of r²SCAN+rVV10's value. RPBE, without dispersion, has the same sign as r²SCAN+rVV10.", "zero_point_term_to_add_eV": {"r²SCAN+rVV10": -0.06}}], "states": {"about": "All of these are r²SCAN+rVV10's, unless a key names another method. An atom's number is its place in the cell, and a bonded neighbour is any atom within about 1.3 times the sum of the covalent radii, which at a saddle can be a mere contact. Energies count from the surface before the step, with any arriving gas far away. An imaginary wavenumber is from DFT's curvature along a direction that the optimiser's model gave, so its size is a lower limit. Stiff vibrations are the harmonic ones above 1300 cm⁻¹, of the atoms around the reacting bonds alone. A slab's gap and edges are those of the whole thin slab at its k-points, surface states and underside included, so they aren't the material's own. Where a molecule has no bound empty level, its LUMO is a state of its box. The dipole is the whole cell's, and is positive where its positive end is on top.", "in_order": [{"state": "the surface before the step", "is": "a minimum", "lengths_Å": {"O171–H180": 0.97}, "stiff_vibrations_per_cm": [3003, 3733, 3738], "bonded_neighbours_Å": {"O169": "H176 0.97, Sn139 2.02", "O171": "H180 0.97, Sn140 2.02", "H180": "O171 0.97"}, "bader_charges_e": {"O169": -1.24, "O171": -1.24, "H180": 0.59}, "gap_eV": {"r²SCAN+rVV10": 2.29, "HSE06-D3(BJ)": 3.39}, "band_edges_from_the_vacuum_eV": {"r²SCAN+rVV10": {"highest_filled": -7.49, "lowest_empty": -5.2}, "HSE06-D3(BJ)": {"highest_filled": -8.39, "lowest_empty": -4.99}}, "dipole_e_Å": 0.0}, {"state": "the arriving gas", "is": "a molecule of GaCl₃", "lengths_Å": {"Ga181–Cl183": 2.1}, "bonded_neighbours_Å": {"Ga181": "Cl182 2.10, Cl183 2.10, Cl184 2.10", "Cl183": "Ga181 2.10"}, "bader_charges_e": {"Ga181": 1.61, "Cl183": -0.54}, "homo_lumo_gap_eV": {"r²SCAN+rVV10": 5.66, "HSE06-D3(BJ)": 6.6}}, {"state": "the adsorbed complex", "is": "a minimum off the path, the lowest that was found with the gas whole, which may lie at another site", "energy_eV": -1.86, "lengths_Å": {"Ga181–Cl183": 2.18, "Ga181–O161": 1.88, "Cl183–H175": 2.05}, "stiff_vibrations_per_cm": [1376, 3177, 3700, 3755], "bonded_neighbours_Å": {"O161": "Ga181 1.88, Sn147 2.08, Sn150 2.09", "H175": "O174 0.99", "Ga181": "O161 1.88, Cl182 2.15, Cl183 2.18, Cl184 2.19", "Cl183": "Ga181 2.18"}, "bader_charges_e": {"O161": -1.31, "H175": 0.64, "Ga181": 1.74, "Cl183": -0.6, "sum over the atoms from the gas": -0.08}, "gap_eV": {"r²SCAN+rVV10": 2.23, "HSE06-D3(BJ)": 3.08}, "dipole_e_Å": -0.46, "other_bonds_since_the_reactants": "O161–Ga181 and H167–O174 formed, and O161–H167 parted"}, {"state": "the path's start", "is": "a minimum", "energy_eV": -1.71, "lengths_Å": {"H180–Cl183": 2.91, "Ga181–O171": 1.89, "O171–H180": 1.0, "Ga181–O169": 3.66, "Ga181–Cl183": 2.14}}, {"state": "the saddle", "is": "a saddle", "energy_eV": -0.68, "lengths_Å": {"H180–Cl183": 1.47, "Ga181–O171": 1.85, "O171–H180": 1.3, "Ga181–O169": 1.99, "Ga181–Cl183": 2.87}, "angles_deg": {"O171–H180–Cl183": 151, "Ga181–Cl183–H180": 52, "H180–O171–Ga181": 91, "Cl183–Ga181–O171": 65}, "imaginary_wavenumber_per_cm": 374, "stiff_vibrations_per_cm": [1320, 2792, 3683], "bonded_neighbours_Å": {"O169": "H176 0.97, Ga181 1.99, Sn139 2.07", "O171": "Ga181 1.85, Sn140 2.02", "H180": "Cl183 1.47", "Ga181": "O171 1.85, O169 1.99, Cl182 2.14, Cl184 2.19", "Cl183": "H180 1.47"}, "bader_charges_e": {"O169": -1.26, "O171": -1.27, "H180": 0.51, "Ga181": 1.8, "Cl183": -0.58}, "gap_eV": {"r²SCAN+rVV10": 1.2, "HSE06-D3(BJ)": 2.02}, "dipole_e_Å": -0.83}, {"state": "the path's end", "is": "a minimum", "energy_eV": -0.86, "lengths_Å": {"H180–Cl183": 1.31, "Ga181–O171": 1.8, "O171–H180": 2.71, "Ga181–O169": 1.98, "Ga181–Cl183": 3.58}, "stiff_vibrations_per_cm": [2507, 3131, 3702], "bonded_neighbours_Å": {"O169": "H176 0.97, Ga181 1.98, Sn139 2.09", "O171": "Ga181 1.80, Sn140 1.98", "H180": "Cl183 1.31", "Ga181": "O171 1.80, O169 1.98, Cl182 2.14, Cl184 2.19", "Cl183": "H180 1.31"}, "bader_charges_e": {"O169": -1.25, "O171": -1.27, "H180": 0.39, "Ga181": 1.8, "Cl183": -0.41}, "gap_eV": {"r²SCAN+rVV10": 1.71, "HSE06-D3(BJ)": 2.61}, "dipole_e_Å": -0.7}, {"state": "the surface after the step", "is": "a minimum", "lengths_Å": {"Ga181–O171": 1.8, "Ga181–O169": 1.96}, "stiff_vibrations_per_cm": [2753, 3699], "bonded_neighbours_Å": {"O169": "H176 0.97, Ga181 1.96, Sn139 2.10", "O171": "Ga181 1.80, Sn140 1.99", "Ga181": "O171 1.80, O169 1.96, Cl182 2.14, Cl184 2.19"}, "bader_charges_e": {"O169": -1.25, "O171": -1.27, "Ga181": 1.8}, "gap_eV": {"r²SCAN+rVV10": 2.01, "HSE06-D3(BJ)": 3.01}, "band_edges_from_the_vacuum_eV": {"r²SCAN+rVV10": {"highest_filled": -7.88, "lowest_empty": -5.87}, "HSE06-D3(BJ)": {"highest_filled": -8.69, "lowest_empty": -5.68}}, "dipole_e_Å": -0.48}, {"state": "the leaving gas", "is": "a molecule of HCl", "lengths_Å": {"H180–Cl183": 1.28}, "stiff_vibrations_per_cm": [2971], "bonded_neighbours_Å": {"H180": "Cl183 1.28", "Cl183": "H180 1.28"}, "bader_charges_e": {"H180": 0.29, "Cl183": -0.29}, "homo_lumo_gap_eV": {"r²SCAN+rVV10": 7.77, "HSE06-D3(BJ)": 8.29}}]}, "structures": {"about": "Positions in Å of the reacting groups and the atoms that hold them, with the vacuum along +z. The slab is periodic in its plane, so two bonded atoms may be printed a cell apart. The minima and saddles are r²SCAN+rVV10's.", "the path's start": "Sn139 7.14 0.98 18.53; Sn140 4.51 -0.89 18.51; O169 7.06 1.58 20.45; O171 4.13 -0.94 20.55; H176 7.01 0.86 21.10; H180 3.29 -1.47 20.65; Ga181 4.71 -0.53 22.30; Cl182 6.84 -0.89 22.41; Cl183 3.49 -1.77 23.54; Cl184 4.21 1.60 22.43", "the saddle": "Sn139 7.14 0.94 18.47; Sn140 4.52 -0.88 18.54; O169 7.10 0.86 20.55; O171 4.39 -0.50 20.52; H176 7.84 0.31 20.83; H180 3.64 -0.92 21.50; Ga181 5.62 0.20 21.71; Cl182 6.91 -1.09 22.84; Cl183 3.27 -0.90 22.92; Cl184 5.01 2.18 22.40", "the path's end": "Sn139 7.14 0.94 18.46; Sn140 4.50 -0.85 18.54; O169 7.08 0.87 20.55; O171 4.26 -0.35 20.44; H176 7.81 0.29 20.84; H180 2.22 -1.42 21.87; Ga181 5.52 0.23 21.58; Cl182 6.52 -1.18 22.84; Cl183 2.33 -0.66 22.94; Cl184 4.94 2.17 22.43"}, "notes_on_the_results": {"doubts": ["By the adsorbed complex, O161–H167 parted too. The equation doesn't show that, and the energies include it."]}, "run_times": ["search for the step's paths with the learned potential PET-MAD and D3(BJ) (184 atoms): 5,863 s on 16 vCPUs (AMD EPYC).", "first guesses at the step's saddles with the learned potential PET-MAD and D3(BJ) (184 atoms): 672 s on 16 vCPUs (AMD EPYC).", "searches for saddles and their ends with a learned potential, and not DFT, 3 runs (184 atoms): 45 to 186 s each on one shared H100.", "turning groups about their bonds, with no energies: 2 s on 4 vCPUs (AMD EPYC).", "relaxations with a learned potential, and not DFT, 2 runs (182 to 184 atoms): 36 to 47 s each on one shared H100.", "checks of the proposed structures with the learned potential PET-MAD and D3(BJ), 2 runs (184 atoms): 76 to 501 s each on 8 vCPUs (AMD EPYC).", "r²SCAN+rVV10 relaxation in our DFT code, with the learned potential PET-MAD choosing the steps, 10 runs (180 to 184 atoms): 54 to 154 s each on 16 vCPUs (AMD EPYC, Intel Xeon).", "r²SCAN+rVV10 single point in our DFT code, with a search for lower electronic states, 13 runs (180 to 184 atoms): 94 to 424 s each on 16 vCPUs (AMD EPYC, AMD EPYC 9755, Intel Xeon, Intel Xeon Platinum 8488C).", "r²SCAN+rVV10 relaxation of a molecule in our DFT code, with the learned potential PET-MAD choosing the steps, 2 runs (2 to 4 atoms): 15 to 26 s each on 8 vCPUs (Intel Xeon).", "r²SCAN+rVV10 single point of a molecule in our DFT code, with a search for lower electronic states, 2 runs (2 to 4 atoms): 22 to 29 s each on 8 vCPUs (AMD EPYC 9755, Intel Xeon).", "r²SCAN+rVV10 search for saddles and their ends in our DFT code, with the learned potential PET-MAD choosing the steps (184 atoms): 8,506 s on 16 vCPUs (Intel Xeon).", "search for the lowest product with the learned potential PET-MAD and D3(BJ) (184 atoms): 889 s on 16 vCPUs (AMD EPYC).", "relaxations with the learned potential PET-MAD and D3(BJ) (182 atoms): 110 s on 16 vCPUs (Intel Xeon).", "rev-vdW-DF2 single point in our DFT code, with a search for lower electronic states, 2 runs (180 to 182 atoms): 75 to 88 s each on 16 vCPUs (AMD EPYC).", "RPBE single point in our DFT code, with a search for lower electronic states, 2 runs (180 to 182 atoms): 87 to 93 s each on 16 vCPUs (AMD EPYC 9755, Intel Xeon Platinum 8488C).", "HSE06-D3(BJ) single point in our DFT code, with a search for lower electronic states (182 atoms): 22 s on one H100.", "ωB97M-V single point in our DFT code, with a search for lower electronic states (182 atoms): 40 s on one H100.", "rev-vdW-DF2 single point of a molecule in our DFT code, with a search for lower electronic states, 2 runs (2 to 4 atoms): 13 to 19 s each on 8 vCPUs (AMD EPYC).", "RPBE single point of a molecule in our DFT code, with a search for lower electronic states, 2 runs (2 to 4 atoms): 6 to 12 s each on 8 vCPUs (AMD EPYC).", "HSE06-D3(BJ) single point of a molecule in our DFT code, with a search for lower electronic states, 2 runs (2 to 4 atoms): 12 to 23 s each on 8 vCPUs (AMD EPYC).", "HSE06-D3(BJ) single point in our DFT code, with a search for lower electronic states (180 atoms): 826 s on 16 vCPUs (Intel Xeon).", "rev-vdW-DF2 single points on 4 structures in our DFT code, with a search for lower electronic states (184 atoms): 1,293 s on 16 vCPUs (Intel Xeon).", "RPBE single points on 4 structures in our DFT code, with a search for lower electronic states (184 atoms): 186 s on 16 vCPUs (AMD EPYC).", "HSE06-D3(BJ) single points on 4 structures in our DFT code, with a search for lower electronic states (184 atoms): 91 s on one H100.", "r²SCAN+rVV10 force constants by finite differences in our DFT code, 5 runs (180 to 184 atoms): 581 to 1,753 s each on 16 vCPUs (AMD EPYC, Intel Xeon).", "r²SCAN+rVV10 force constants by finite differences in our DFT code, 2 runs (2 to 4 atoms): 25 to 185 s each on 8 vCPUs (AMD EPYC, Intel Xeon)."]}